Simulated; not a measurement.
{"step": "Ta(CH3C(CH2)CH3)(CH3)3Cl* → Ta(CH3)3Cl* + CH3C(CH2)CH3*", "face": "Al₃Ta(110)", "about": "Part of a network of reactions for the thermal atomic layer deposition of Al3Ta on itself. The slab was cut from the crystal at rev-vdW-DF2's lattice (a = 3.846, c = 8.550 Å), and is 8.1 Å thick, with its lowest 57% of atoms held and Al outermost. In rev-vdW-DF2 it had the lowest surface energy of 23 endings of 9 low-index faces that aren't polar, each in its smallest cell, at chemical potentials midway between those of the film's equilibria with its two neighbouring solids. In rev-vdW-DF2's tests of this slab with Cl, CO and an adatom, a finer k-mesh than the energies' moved an energy of adsorption by up to 0.01 eV (0.7%), a wider cell (where the site was the same) by 0.01 eV (0.6%), and more held layers by 0.04 eV (2.3%), where the percentages are of those energies' mean size.", "method": "Plane-wave PAW DFT in our DFT code. rev-vdW-DF2 made the structures and vibrations, from starts that learned potentials proposed, and r²SCAN+rVV10, optB88-vdW and RPBE are single points on those structures. optB88-vdW is close kin to rev-vdW-DF2, so their agreement shows little, and RPBE has no dispersion, so it binds large fragments too weakly. A star marks what is adsorbed. Each fragment is alone in its cell on a clean face, where a film that grows is crowded and rough. Energies are electronic, with no zero-point energy unless they say so. The slab is Al66Ta18, with its lowest 48 atoms held, in a cell of 1.40 nm² by 25 Å, with a dipole correction. Its k-mesh is 2×2 shifted for structures and 3×3 for energies, which are extrapolated from a Gaussian smearing of 0.2 eV. Each energy had a search for lower electronic states. rev-vdW-DF2's also tested for a magnet, and the other methods have spin only where it found one. Wavenumbers are with the slab held still, so by the reduced mass the stretch of a bond to one of its atoms is too low, by up to about half where that atom is much the lighter. Reactants and products are each at their lowest found, and apart, from runs that aren't among those timed here. Atoms count as bonded within 1.22 times the sum of their covalent radii plus 0.1 Å, and hollows of different stacking aren't told apart.", "search": "The learned potential PET-MAD began 32 scans, and refined the lowest, which it also tried at 24 other places. Another learned potential climbed from 32 copies of the lowest tops. DFT tried 1 of the lowest paths, and a lower one may exist. Moves between sites and conformers are taken to be faster than the step. One calculator jumped between all these structures, which is the likely cause of any warning on its trajectory's energy.", "known_errors": ["Against 15 barriers of small molecules on Ru, Rh, Ir and NiAl, derived from measurements (three are those of functionals that match molecular beams, one of them RPBE), the mean absolute error was 0.41 eV (46% of the mean size) in rev-vdW-DF2, 0.50 (55%) in r²SCAN+rVV10, 0.35 (39%) in optB88-vdW and 0.16 (18%) in RPBE. On average rev-vdW-DF2 put the 7 from the gas 0.56 eV (77%) too low, the 5 splittings on the surface 0.29 eV (31%) too low and the 3 recombinations 0.28 eV (22%) too high. In rev-vdW-DF2, 29 differences between them of over 0.2 eV (0.87 on average) were 58% off, and 86% had the right sign. So rev-vdW-DF2 missed our pass mark (0.2 eV and 25%, with differences under 50% off and 85% right in sign). RPBE met it. Trends between faces are barely tested. No measured case had a halogen, a precursor or a large ligand, or was on Mo or a silicide.", "In all 26 whole reactions that were checked against tabulated enthalpies (of metal halides, carbonyls and RuO₄), all four methods put the way from the gaseous precursor to the film too far uphill, by a mean 1.6 to 1.9 eV a molecule (47% to 57% of the mean size). Their spread doesn't show this error, and how it's shared among the steps is unknown.", "A random 162 steps were searched again on PET-MAD alone, about three times as hard and from another seed. In rev-vdW-DF2 its top was over 0.1 eV lower (about 14% of a typical barrier) in 24, and that much higher in 11. Only 10 of the lower ones were converged saddles that lead to the products, and those were at most 0.5 eV lower.", "As a test of the program alone, VASP made r²SCAN+rVV10 single points on the same structures for 1099 steps of smaller fragments without spin. Its barriers differed from our DFT code's by a mean 0.004 eV (0.6% of their mean size), and by at most 0.03."], "outcome": "The top is a saddle that was converged on DFT's forces, with a negative curvature along its mode. DFT relaxations from its two sides gave the structures before and after it. Those could stop at 0.05 eV/Å, so either may be a shelf and no true minimum.", "top_above_the_reactants_eV": {"rev-vdW-DF2": 0.3, "r²SCAN+rVV10": 0.38, "optB88-vdW": 0.29, "RPBE": 0.21, "range": "0.17 eV, 58% of their mean size (0.09 eV without RPBE)"}, "reaction_energy_eV": {"rev-vdW-DF2": -1.17, "r²SCAN+rVV10": -1.17, "optB88-vdW": -1.13, "RPBE": -1.47, "range": "0.34 eV, 28% of their mean size (0.04 eV without RPBE)", "signs": "agree"}, "rates": {"about": "By transition-state theory, at kT/h over the highest in free energy of the top and the two sides, with no tunnelling, diffusion or count of equivalent paths. Where two fragments meet, a constant is per site, and is to be multiplied by both coverages. The adsorbate's atoms vibrate harmonically on a rigid slab, with imaginary modes and those under 50 cm⁻¹ raised to that, which understates the entropy of what is loosely bound.", "°C": [200, 300, 400], "forward": {"rev-vdW-DF2_zero_point_change_to_the_top_eV": -0.05, "rev-vdW-DF2_prefactor_over_the_top_at_300_°C_per_s": "1.2e+13", "log10_rate_constant_per_s": {"rev-vdW-DF2": [10.3, 10.9, 11.3], "r²SCAN+rVV10": [9.5, 10.2, 10.7], "optB88-vdW": [10.5, 11.0, 11.4], "RPBE": [11.3, 11.7, 11.9], "range": [1.8, 1.5, 1.2], "range_without_RPBE": [1.0, 0.8, 0.7]}}, "backward": {"rev-vdW-DF2_zero_point_change_to_the_top_eV": 0.0, "rev-vdW-DF2_prefactor_over_the_top_at_300_°C_per_s": "1.4e+11", "log10_rate_constant_per_s": {"rev-vdW-DF2": [-4.4, -1.8, 0.1], "r²SCAN+rVV10": [-5.3, -2.5, -0.5], "optB88-vdW": [-3.9, -1.3, 0.5], "RPBE": [-6.7, -3.7, -1.5], "range": [2.8, 2.4, 2.0], "range_without_RPBE": [1.4, 1.2, 1.0]}}}, "in_rev-vdW-DF2": {"apart": {"Ta(CH3C(CH2)CH3)(CH3)3Cl*": "Ta to 5 Al; C to 1 Al (×4); H to 1 Al (×2); Cl to 1 Al", "Ta(CH3)3Cl*": "Ta to 4 Al and 1 Ta; C to 1 Al (×3); Cl to 1 Al", "CH3C(CH2)CH3*": "no bond to the slab"}, "along_the_path": {"before": {"eV_against_the_top_on_the_structures_mesh": -0.25, "parting_Ta1–C2_Å": 2.74, "bonded": "Ta to 5 Al; C to 1 Al (×4); H to 1 Al; Cl to 1 Al"}, "top": {"eV_against_the_top_on_the_structures_mesh": 0.0, "parting_Ta1–C2_Å": 3.94, "bonded": "Ta to 5 Al; C to 2 Al; C to 1 Al (×3); Cl to 1 Al"}, "after": {"eV_against_the_top_on_the_structures_mesh": -0.6, "parting_Ta1–C2_Å": 4.93, "bonded": "Ta to 5 Al; C to 1 Al (×2); Cl to 1 Al"}}, "at_the_top": {"bonds_to_the_slab_Å": {"Ta1–Al(s)": [2.75, 2.8, 2.86, 3.02, 3.07], "C2–Al(s)": [2.26, 2.43], "C5–Al(s)": [2.05], "C14–Al(s)": [2.18], "C18–Al(s)": [2.37], "Cl26–Al(s)": [2.33]}, "own_bonds_Å": {"C2–C5": 1.5, "C5–C6": 1.52, "C5–C10": 1.52, "Ta1–C14": 2.39, "Ta1–C18": 2.27, "Ta1–C22": 2.21, "Ta1–Cl26": 2.61}, "bader_charge_e": -2.41, "bader_charges_e": {"Ta1": 1.14, "C2": -0.6, "C5": -0.46, "C6": 0.02, "C10": 0.03, "C14": -0.65, "C18": -0.6, "C22": -0.42, "Cl26": -0.77}, "work_function_eV": {"clean": 4.01, "with_it": 4.16}, "largest_move_of_a_slab_atom_Å": 0.25, "wavenumbers_cm-1": "66i 49 66 73 77 86 105 137 151 160 182 205 210 214 224 241 243 257 277 308 318 327 348 355 383 385 392 433 465 528 553 585 632 666 679 715 731 897 935 956 969 995 1053 1165 1196 1197 1205 1245 1340 1350 1360 1362 1367 1376 1383 1406 1414 1420 1425 1432 1441 2772 2833 2872 2875 2891 2911 2931 2944 2947 2955 2977 2978 2978 3021 3023 3026 3058", "structure_Å": "Ta1 0.00 0.00 1.62; C2 -2.57 2.96 2.01; H3 -2.48 4.06 1.96; H4 -1.85 2.56 2.73; C5 -3.99 2.50 2.21; C6 -4.16 1.15 2.89; H7 -5.22 0.84 2.87; H8 -3.57 0.36 2.40; H9 -3.85 1.20 3.95; C10 -4.91 3.56 2.80; H11 -5.96 3.23 2.78; H12 -4.64 3.75 3.86; H13 -4.85 4.51 2.26; C14 -1.30 -1.90 2.28; H15 -0.62 -2.14 3.10; H16 -1.51 -2.92 1.87; H17 -2.25 -1.55 2.70; C18 1.79 -1.21 2.31; H19 2.73 -0.65 2.31; H20 1.36 -1.18 3.33; H21 2.04 -2.29 2.19; C22 -0.85 0.49 3.60; H23 -0.74 1.56 3.86; H24 -1.88 0.18 3.82; H25 -0.20 -0.05 4.32; Cl26 1.58 1.90 2.45; Al(s) 0.11 0.19 -1.18; Al(s) 1.38 2.32 0.16; Al(s) -1.22 -1.95 0.10; Al(s) -1.32 2.34 0.24; Al(s) 1.45 -1.92 0.07; Al(s) -4.02 2.31 0.17"}}, "run_times": ["a search for a fragment's poses with the learned potential PET-MAD (110 atoms): 1,087 s on 16 vCPUs (Intel Xeon).", "a search for a step's saddles with the learned potential PET-MAD (110 atoms): 1,726 s on 16 vCPUs (AMD EPYC).", "rev-vdW-DF2 search for a saddle and its ends in our DFT code, with the learned potential PET-MAD choosing the steps (110 atoms): 825 s on 16 vCPUs (Intel Xeon).", "rev-vdW-DF2 relaxation of a slab in our DFT code (84 atoms): 35 s on 16 vCPUs (AMD EPYC).", "rev-vdW-DF2 single point on a slab in our DFT code, with a search for lower electronic states, 3 runs (84 to 110 atoms): 18 to 693 s each on 16 vCPUs (AMD EPYC, Intel Xeon).", "r²SCAN+rVV10 single point on a slab in our DFT code, with a search for lower electronic states, 2 runs (84 to 110 atoms): 126 to 138 s each on 16 vCPUs (AMD EPYC).", "optB88-vdW single point on a slab in our DFT code, with a search for lower electronic states, 2 runs (84 to 110 atoms): 29 to 61 s each on 16 vCPUs (AMD EPYC).", "RPBE single point on a slab in our DFT code, with a search for lower electronic states, 2 runs (84 to 110 atoms): 28 to 73 s each on 16 vCPUs (AMD EPYC).", "searches for saddles and their ends with a learned potential, and not DFT (110 atoms): 24 s on one shared H100.", "rev-vdW-DF2 force constants of an adsorbate by finite differences in our DFT code, 5 runs (110 atoms): 520 to 700 s each on 16 vCPUs (AMD EPYC, Intel Xeon)."]}